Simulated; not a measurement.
{"material": "amorphous SiO₂/largely crystalline HfO₂ with an oxide layer of Pm, at 10.9×10¹⁴ cations/cm²", "family": "thinner and thicker dipole layers between amorphous silica and largely crystalline hafnia", "design": {"dopant": "Pm", "codopant": null, "share": 50, "cations": 12}, "added_cations_1e14_per_cm2": {"Pm": 10.88}, "method": "Learned potentials made this structure. NEP89 quenched the two films, and PET-MAD relaxed them, and then, with every mass set to 25 u, melted the middle of the stack at 5000 K, held it at 3200 K for 4.5 ps, cooled it to 1400 K in 9 ps and then to 100 K, and relaxed it. r²SCAN in our DFT code at 500 eV (PAW, Γ point, dipole correction) then relaxed it for up to 12 steps, towards 0.12 eV/Å. Atoms tagged 0 stayed where the potentials put them, and those tagged 2 moved as one body. The undoped stacks' and crystalline oxides' values were calculated beforehand in our DFT code, with the same PAW files. A threshold shift is the vacuum step of a blank, which is the same stack with a layer of HfO₂, less this stack's. The learned potential is poor for open 4f shells, so it melted La in place of Pm, and only the DFT relaxation tells the two apart. There Pm is trivalent, with its 4f electrons held in the core, so their levels are left out of the gap. The blank's layer has as many cations as this one. What HSE06 adds to the blank is taken from a blank with eight. No cell was tested for whether bonds still join the silica to the hafnia.", "check_against_measurements": "At this dose the method failed its check. With La, Al and Y, mean shifts from the blank were 0.37 V off, where predicting no shift gives 0.29, though the three came out in the measured order. From the stack with no layer, which wasn't the check's zero, they were 0.20 V off. The measured values were interpolated or scaled from other doses, and the other elements and quantities are unchecked at this one. No measured shift was compared for Pm.", "limits": "There is no silicon channel, gate metal or fixed charge, and the layer was put at the interface by hand. The potentials have no explicit long-range electrostatics. PET-MAD's energies favour large dipoles more than r²SCAN's do, so it probably exaggerates differences between layers. The slab's free faces can set its gap. The melt's height is fixed by an assumed volume for each oxide, which the added thickness mostly repeats.", "note": "This is one small glass. Its step scatters from glass to glass by 0.6 to 1.2 V, depending on the layer, so only the mean of many is a prediction. A state's shares are as our DFT code divides it among the atoms, and another division would give other shares.", "caution": "Some of these results are doubtful; see the notes after them.", "zero_of_the_shifts": "The blank only adds HfO₂ to HfO₂, which should shift nothing, yet its vacuum step lies 0.41 ± 0.05 V from that of the stack with no layer, for an unknown cause. So the zero of these shifts is unsure by about that much, and those from the blank were mostly more negative than the measured ones.", "threshold_shift_of_all_cells_V": {"mean": -0.833, "standard_error": 0.078, "cells": 128, "mean_from_the_stack_with_no_layer": -0.423}, "r2SCAN": {"vacuum_step_hafnia_less_silica_eV": -3.593, "slab_gap_eV": 2.241, "highest_filled_state_shares": {"Si": 0.03, "O": 0.95, "Hf": 0.0, "Pm": 0.02}, "lowest_empty_state_shares": {"Si": 0.0, "O": 0.4, "Hf": 0.59, "Pm": 0.0}, "threshold_shift_V": 1.01, "largest_force_left_eV_per_angstrom": 0.119, "dopants": {"Pm": {"effective_coordination_number": 5.39, "oxygen_bond_angstrom": 2.37, "share_of_its_oxygens_on_Si": 0.6, "share_of_its_oxygens_on_Hf": 0.45}}, "Si_O_Si_bridges": 35, "oxygens_on_one_Si": 26, "O_O_bonds": 0}, "structure_from_the_learned_potentials": {"cell_angstrom": [10.5, 10.5, 31.0], "elements": "Si O O O O O Si O O O O O Si Si O Si O O O Si O O O Si O Si Si Si O O Si Si O Si Si Si O O O Si Si O Si O O Si O O O O O Si O Si O O O O Si O Si O Si O O O O O O O O O O O O O O O Hf Hf O O O O O Hf Hf Hf Hf O O O O O O O Hf O Hf Hf O Hf O Hf Hf O O O O O Hf O O O O O O Hf O O O Hf O O Hf Hf O Hf O O Hf O Hf Hf O Hf O O O O O O Hf Hf Pm O O O Pm Pm O O O O O Pm Pm O Pm O O O Pm O Pm Pm O O Pm O Pm O Pm O", "tags": "110111110011111110000100100001110110001000001000001010101010001011100111111222121221212111212211212222212221112112122112121111122212212211122211111111111111111111111111111111", "positions_angstrom": [[0.301, 1.119, 11.655], [7.184, 0.063, 13.827], [5.498, 1.942, 7.84], [5.499, 8.657, 12.04], [0.278, 4.438, 11.838], [8.905, 6.728, 12.021], [3.454, 5.884, 9.624], [5.327, 8.808, 15.898], [8.62, 5.064, 6.741], [3.021, 6.167, 8.047], [1.911, 1.202, 11.58], [8.639, 4.345, 13.381], [4.818, 8.604, 10.571], [3.89, 5.25, 16.216], [4.69, 4.864, 10.014], [9.542, 5.104, 17.053], [8.161, 5.316, 17.897], [2.45, 4.68, 5.838], [6.457, 4.384, 8.069], [3.416, 8.642, 6.302], [3.221, 0.674, 7.48], [6.604, 5.429, 11.896], [1.993, 8.897, 7.097], [6.089, 3.212, 7.018], [2.828, 9.312, 16.752], [8.752, 9.887, 7.363], [2.376, 6.126, 6.532], [6.188, 8.374, 7.852], [5.011, 3.895, 6.015], [3.827, 1.752, 9.953], [10.167, 3.732, 13.119], [3.429, 0.756, 11.15], [9.232, 0.253, 6.063], [7.881, 5.768, 12.839], [0.589, 9.196, 13.358], [0.744, 7.982, 7.624], [3.233, 3.182, 7.833], [9.786, 8.64, 7.535], [8.313, 5.863, 9.201], [7.53, 5.58, 7.856], [8.826, 3.444, 6.642], [0.48, 1.343, 7.68], [0.002, 1.269, 6.121], [3.533, 9.895, 5.271], [3.992, 7.281, 10.257], [3.462, 3.5, 6.234], [7.404, 2.807, 6.17], [4.726, 8.61, 7.235], [8.807, 0.345, 8.682], [3.287, 2.171, 5.327], [0.075, 5.647, 18.289], [3.953, 1.818, 8.382], [0.895, 7.669, 9.174], [2.821, 0.724, 5.874], [0.848, 3.913, 14.233], [9.991, 2.781, 5.714], [4.282, 0.832, 12.493], [9.069, 2.975, 8.184], [5.399, 4.388, 11.43], [6.768, 6.92, 7.434], [9.789, 1.638, 8.741], [0.836, 6.633, 6.694], [4.435, 9.262, 17.167], [7.237, 9.408, 7.189], [3.654, 9.77, 10.535], [10.224, 1.738, 10.282], [10.418, 10.056, 11.99], [3.229, 7.18, 5.62], [1.272, 0.677, 5.36], [2.189, 5.456, 10.494], [3.187, 6.267, 15.155], [6.037, 8.714, 9.457], [2.258, 5.403, 22.127], [0.483, 1.744, 21.71], [8.167, 8.996, 17.277], [10.09, 5.381, 25.68], [2.033, 5.387, 25.719], [7.601, 3.638, 23.911], [4.228, 1.748, 20.181], [0.885, 0.131, 25.3], [3.059, 1.853, 22.081], [10.128, 3.63, 23.722], [2.034, 8.88, 25.719], [8.272, 5.37, 22.093], [4.835, 5.393, 25.661], [1.651, 0.109, 21.794], [3.466, 8.885, 24.184], [1.694, 3.516, 21.733], [4.853, 1.978, 16.8], [4.158, 1.008, 15.078], [4.836, 1.892, 25.662], [2.618, 7.26, 20.026], [10.127, 7.132, 23.723], [4.876, 7.137, 23.702], [2.961, 8.928, 22.088], [8.253, 1.899, 22.173], [8.718, 5.388, 24.207], [0.448, 9.168, 21.306], [8.718, 1.888, 24.207], [0.886, 7.133, 25.301], [7.603, 7.14, 23.911], [6.126, 0.141, 25.294], [4.835, 8.89, 25.658], [3.944, 8.867, 20.176], [0.887, 3.632, 25.301], [2.347, 0.133, 23.901], [4.875, 3.636, 23.706], [4.926, 2.838, 18.684], [0.343, 0.607, 16.193], [5.767, 5.148, 21.287], [6.128, 3.639, 25.294], [0.132, 3.86, 20.373], [7.681, 8.889, 22.03], [7.275, 5.39, 25.724], [5.254, 10.377, 20.622], [2.35, 3.636, 23.904], [10.09, 8.889, 25.679], [1.373, 0.141, 17.775], [4.266, 4.394, 12.622], [2.037, 1.882, 25.719], [2.815, 5.377, 17.521], [6.128, 7.14, 25.291], [10.326, 6.71, 20.717], [4.816, 0.192, 17.838], [6.858, 6.984, 21.752], [9.115, 5.375, 19.867], [2.569, 1.75, 17.259], [3.467, 1.885, 24.187], [7.278, 1.892, 25.729], [7.6, 0.142, 23.912], [6.946, 3.688, 21.827], [7.275, 8.892, 25.725], [3.466, 5.388, 24.187], [6.918, 0.275, 21.686], [2.347, 7.135, 23.9], [8.718, 8.891, 24.205], [5.279, 5.709, 16.926], [2.892, 3.467, 20.151], [8.164, 0.408, 20.138], [4.874, 0.138, 23.706], [10.095, 1.882, 25.675], [10.126, 0.129, 23.72], [1.462, 7.256, 21.621], [9.451, 2.022, 20.407], [10.282, 6.02, 10.166], [0.569, 8.833, 18.166], [6.103, 2.942, 11.483], [9.721, 9.126, 14.243], [9.198, 8.819, 19.519], [1.32, 7.233, 16.689], [1.781, 10.166, 13.921], [0.118, 1.274, 18.951], [9.697, 6.265, 15.95], [6.644, 1.942, 15.999], [4.561, 8.147, 18.358], [1.92, 1.823, 14.864], [7.923, 8.87, 12.528], [2.666, 0.181, 19.95], [8.462, 0.253, 15.853], [7.349, 6.782, 14.019], [7.748, 6.921, 19.976], [1.323, 7.789, 13.058], [4.094, 9.402, 13.951], [3.956, 3.674, 15.787], [1.4, 3.558, 18.212], [2.275, 5.513, 12.862], [10.027, 3.604, 16.798], [5.217, 7.592, 20.889], [5.959, 2.112, 13.563], [10.188, 2.047, 12.886], [7.194, 7.101, 16.322], [8.068, 3.547, 20.141], [4.532, 5.645, 19.298], [5.769, 2.126, 21.427]]}, "structure_after_r2SCAN": {"cell_angstrom": [10.5, 10.5, 31.0], "elements": "Si O O O O O Si O O O O O Si Si O Si O O O Si O O O Si O Si Si Si O O Si Si O Si Si Si O O O Si Si O Si O O Si O O O O O Si O Si O O O O Si O Si O Si O O O O O O O O O O O O O O O Hf Hf O O O O O Hf Hf Hf Hf O O O O O O O Hf O Hf Hf O Hf O Hf Hf O O O O O Hf O O O O O O Hf O O O Hf O O Hf Hf O Hf O O Hf O Hf Hf O Hf O O O O O O Hf Hf Pm O O O Pm Pm O O O O O Pm Pm O Pm O O O Pm O Pm Pm O O Pm O Pm O Pm O", "tags": "110111110011111110000100100001110110001000001000001010101010001011100111111222121221212111212211212222212221112112122112121111122212212211122211111111111111111111111111111111", "positions_angstrom": [[0.224, 1.031, 11.604], [7.197, 0.011, 13.619], [5.498, 1.942, 7.84], [5.391, 8.603, 12.044], [0.205, 4.416, 11.779], [8.851, 6.663, 11.972], [3.41, 5.807, 9.608], [5.119, 8.671, 15.612], [8.62, 5.064, 6.741], [3.021, 6.167, 8.047], [1.837, 1.086, 11.514], [8.625, 4.29, 13.37], [4.756, 8.523, 10.543], [3.693, 5.104, 16.002], [4.626, 4.762, 9.999], [9.409, 5.036, 16.638], [8.005, 5.327, 17.44], [2.45, 4.68, 5.838], [6.457, 4.384, 8.069], [3.416, 8.642, 6.302], [3.221, 0.674, 7.48], [6.551, 5.342, 11.881], [1.993, 8.897, 7.097], [6.089, 3.212, 7.018], [2.602, 9.164, 16.403], [8.752, 9.887, 7.363], [2.376, 6.126, 6.532], [6.188, 8.374, 7.852], [5.011, 3.895, 6.015], [3.801, 1.699, 9.949], [10.144, 3.676, 13.06], [3.342, 0.647, 11.056], [9.232, 0.253, 6.063], [7.844, 5.678, 12.788], [0.453, 9.084, 13.214], [0.744, 7.982, 7.624], [3.233, 3.182, 7.833], [9.786, 8.64, 7.535], [8.354, 5.864, 9.183], [7.53, 5.58, 7.856], [8.826, 3.444, 6.642], [0.48, 1.343, 7.68], [0.002, 1.269, 6.121], [3.533, 9.895, 5.271], [3.97, 7.172, 10.3], [3.462, 3.5, 6.234], [7.404, 2.807, 6.17], [4.726, 8.61, 7.235], [8.807, 0.345, 8.682], [3.287, 2.171, 5.327], [-0.089, 5.524, 17.939], [3.953, 1.818, 8.382], [0.867, 7.661, 9.181], [2.821, 0.724, 5.874], [0.886, 3.838, 14.127], [9.991, 2.781, 5.714], [4.186, 0.678, 12.409], [9.069, 2.975, 8.184], [5.318, 4.315, 11.432], [6.768, 6.92, 7.434], [9.789, 1.638, 8.741], [0.836, 6.633, 6.694], [4.192, 9.128, 16.854], [7.237, 9.408, 7.189], [3.562, 9.658, 10.459], [10.176, 1.757, 10.288], [10.288, 9.968, 11.873], [3.229, 7.18, 5.62], [1.272, 0.677, 5.36], [2.105, 5.402, 10.439], [2.988, 6.15, 14.974], [6.005, 8.669, 9.476], [2.023, 5.302, 21.746], [0.237, 1.652, 21.376], [7.938, 8.86, 17.022], [9.738, 5.275, 25.303], [1.68, 5.281, 25.342], [7.248, 3.533, 23.534], [4.009, 1.612, 19.826], [0.532, 0.025, 24.923], [2.8, 1.749, 21.708], [9.775, 3.524, 23.346], [1.682, 8.774, 25.342], [7.992, 5.259, 21.725], [4.482, 5.287, 25.284], [1.392, 0.003, 21.386], [3.113, 8.779, 23.808], [1.468, 3.415, 21.314], [4.714, 1.853, 16.536], [3.999, 0.862, 14.893], [4.484, 1.786, 25.286], [2.369, 7.143, 19.648], [9.774, 7.027, 23.346], [4.523, 7.031, 23.326], [2.686, 8.818, 21.712], [8.018, 1.802, 21.781], [8.366, 5.282, 23.83], [0.189, 9.065, 20.915], [8.365, 1.782, 23.83], [0.533, 7.027, 24.925], [7.251, 7.034, 23.535], [5.773, 0.035, 24.918], [4.482, 8.784, 25.282], [3.72, 8.774, 19.813], [0.534, 3.526, 24.925], [1.994, 0.027, 23.524], [4.522, 3.53, 23.329], [4.794, 2.694, 18.427], [0.122, 0.583, 15.882], [5.542, 5.02, 20.81], [5.775, 3.534, 24.917], [-0.088, 3.756, 19.984], [7.447, 8.769, 21.673], [6.922, 5.284, 25.347], [5.044, 10.236, 20.292], [1.997, 3.53, 23.527], [9.738, 8.783, 25.302], [1.157, 0.023, 17.406], [4.157, 4.372, 12.586], [1.684, 1.776, 25.342], [2.564, 5.162, 17.263], [5.775, 7.034, 24.914], [10.075, 6.613, 20.316], [4.528, 0.039, 17.603], [6.636, 6.871, 21.306], [8.909, 5.274, 19.414], [2.343, 1.68, 16.964], [3.114, 1.779, 23.81], [6.925, 1.786, 25.352], [7.247, 0.036, 23.536], [6.715, 3.575, 21.37], [6.922, 8.786, 25.348], [3.113, 5.282, 23.81], [6.728, 0.157, 21.279], [1.994, 7.03, 23.523], [8.365, 8.785, 23.828], [5.034, 5.633, 16.779], [2.659, 3.354, 19.749], [8.005, 0.254, 19.764], [4.521, 0.032, 23.329], [9.742, 1.776, 25.298], [9.773, 0.023, 23.343], [1.198, 7.162, 21.218], [9.248, 1.913, 20.022], [10.259, 6.059, 10.181], [0.326, 8.735, 17.814], [6.023, 2.872, 11.498], [9.579, 8.979, 14.087], [8.975, 8.698, 19.109], [1.168, 7.064, 16.438], [1.616, 10.093, 13.772], [-0.033, 1.204, 18.625], [9.734, 6.182, 15.571], [6.517, 1.741, 15.801], [4.301, 7.99, 18.033], [1.805, 1.721, 14.627], [7.752, 8.682, 12.449], [2.432, 0.053, 19.597], [8.352, 0.089, 15.563], [7.276, 6.727, 13.946], [7.549, 6.848, 19.563], [1.277, 7.708, 12.963], [3.812, 9.3, 13.755], [3.868, 3.549, 15.558], [1.126, 3.399, 17.868], [2.181, 5.42, 12.738], [9.794, 3.496, 16.501], [4.949, 7.452, 20.529], [5.845, 1.837, 13.418], [10.188, 1.978, 12.867], [6.886, 7.032, 16.139], [7.866, 3.443, 19.717], [4.162, 5.595, 18.997], [5.536, 1.984, 21.109]]}, "notes_on_the_results": {"known_limit": "Where our DFT code holds a lanthanide's 4f shell in the core, it uses pslibrary's PAW files with an added f projector. That projector was set by agreement with VASP, so a repeat in VASP isn't wholly independent. "}, "run_times": ["melt and quench of 2 cells with the learned potential PET-MAD, 64 runs (174 atoms): 4,081 to 6,000 s each on 4 vCPUs (AMD EPYC).", "r²SCAN relaxation in our DFT code, 128 runs (174 atoms): 169 to 997 s each on 16 vCPUs (AMD EPYC, Intel Xeon).", "HSE06 single point in our DFT code, 4 runs (174 atoms): 548 to 1,548 s each on 16 vCPUs (AMD EPYC, Intel Xeon)."]}